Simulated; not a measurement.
{"formula": "Pd3PtIn4", "space_group": "R-3m", "property": "orbital make-up of the electronic states", "method": {"name": "r²SCAN, with Löwdin's projections of the states", "program": "our DFT code", "known_error": "In our tests on 61 crystals, our DFT code and VASP agreed within 0.05 eV on a centre and 1 point on a share nine times in ten, but another choice of orbitals often changes a share by 10 to 60% of itself, and typically moves a centre by 0.1 eV, or by 0.3 for an early metal's d and 0.7 for a metal's p."}, "notes": ["Our DFT code projects the states on free atoms' orbitals, made orthogonal by Löwdin's method, and our own script averages over energy, so counts and shares are approximate.", "A shell's centre is the mean energy of the middle 80% of its filled states, over all its element's atoms, and its marks are the means around their 10% and 90% points. Its count includes its share of the bonds, so a formally empty shell has one too.", "Energies are from the Fermi level, and states are counted down to −12 eV, or −17 for In 5s and In 5p. A shell may have gaps between its marks, so its centre is a mean and needn't be a level. Weight in a distant band can pull a mark far out, and the centre too.", "Densities of states are of both spins, and are converged to about 5%, except beside narrow peaks and in dips. Those at the Fermi level are averaged over about 0.1 eV, so beside a steep edge they take in its tail.", "The rest of the states lies in shells that aren't named, such as most elements' outer s, or in no orbital, as between the atoms. Most metals' empty p shells aren't projected on, so their neighbours' counts and shares take in part of that weight.", "These states are calculated without spin–orbit coupling, which would split In 5p and Pt 5d."], "values": {"filled_shells": {"Pd 4d": {"electrons_per_atom": 9.4, "centre_eV": -3.33, "lower_mark_eV": -4.9, "upper_mark_eV": -1.9}, "Pt 5d": {"electrons_per_atom": 9.1, "centre_eV": -3.53, "lower_mark_eV": -5.3, "upper_mark_eV": -1.9}, "In 5s": {"electrons_per_atom": 1.0, "centre_eV": -6.92, "lower_mark_eV": -9.3, "upper_mark_eV": -2.6}, "In 5p": {"electrons_per_atom": 2.1, "centre_eV": -4.12, "lower_mark_eV": -8.0, "upper_mark_eV": -0.7}}, "states_at_the_fermi_level_per_eV_per_atom": 0.32, "mean_states_per_eV_per_atom_in_ranges_from_the_fermi_level": {"−1.5 to 0 eV": 0.42, "−0.3 to 0 eV": 0.33, "0 to 0.3 eV": 0.32, "0 to 1.5 eV": 0.25}, "shares_at_the_fermi_level_percent": {"In 5p": 45, "Pd 4d": 23, "In 5s": 12, "Pt 5d": 10, "the rest": 9}, "states_at_the_fermi_level_per_eV_per_atom_of_its_element": {"Pd 4d": 0.2, "Pt 5d": 0.26, "In 5s": 0.077, "In 5p": 0.28}}, "structure": {"cell": {"a": 4.621, "c": 22.713}, "sites": [["Pd", "3a", 0, 0, 0], ["Pd", "6c", 0, 0, 0.2527], ["Pt", "3b", 0, 0, 0.5], ["In", "6c", 0, 0, 0.1254], ["In", "6c", 0, 0, 0.3755]], "relaxed_in": "r²SCAN", "starting_structure": "a calculated one from the Alexandria database"}, "ground_state": {"method": "r²SCAN", "program": "our DFT code", "energy_above_hull_meV_per_atom": 42, "magnetic_order": "none"}, "notes_on_the_results": {"notes": ["Within 1.5 eV of the Fermi level the density of states, per eV and atom and averaged over about 0.1 eV, is highest (0.62) at −1.20 eV. It stays above half of that from −1.43 to +0.38 eV. Within 1.5 eV of the Fermi level it is lowest (0.21) at +1.05 eV.", "The remaining notes are on the crystal's structure and ground state.", "Another structure of this formula, one from OQMD in space group R3, lies 17 meV per atom below the crystal."]}, "run_times": {"this_property": ["Our DFT code, r²SCAN single point with density of states (8 atoms, 9×9×9 k-mesh, 17×17×17 k-mesh for the density of states): 45 s on 16 vCPUs (Intel Xeon)."]}}